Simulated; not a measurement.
{"material": "amorphous Zr₇₀Al₁₂Nb₁₀Si₈ oxide", "family": "optical oxide films and glasses", "design": {"base": "Zr", "second": "Nb", "second_percent": 10, "third": "Al", "third_percent": 12, "fourth": "Si", "fourth_percent": 8}, "nominal_atomic_percent": {"Al": 4.01, "Nb": 3.34, "O": 66.56, "Si": 2.68, "Zr": 23.41}, "method": "One cell of this glass, which learned potentials quenched from the melt and DFT then relaxed. One cell's values scatter about the glass's. Springs kept the hot anions from pairing. So fast a quench leaves more disorder than a real glass has, and the composition may really crystallise or unmix. VASP then calculated the cells in r²SCAN+rVV10 at one k-point, without spin. A cell counts as relaxed if no force is over 0.15 eV/Å. A learned potential proposes how the ions follow a strain or a field, and directions in which it slides are pinned. That can leave one cell's modulus a fifth too high. The moduli are Voigt's averages, an upper bound. Neighbours are counted within 1.32 times the cation's usual distance to its three nearest anions, and their means are over the cations. The mean bond length averages each kind of bond's median. The formation energy is from the elements' crystals and molecules, whose runs had their own cutoff and k-meshes, with no correction. The electrons' responses are plain r²SCAN's. The spectrum is of independent electrons on a finer mesh, with the empty bands raised by HSE06's shift. Tauc's line is fitted where α is 30,000 to 200,000 per cm, and no gap is given where it ends well below the cells' lowest transitions. The index is at 633 nm, from ε∞ in a finite field, with that spectrum's dispersion.", "check_against_measurements": {"summary": "Against measurements on dense films and bulk glasses of oxides and oxynitrides, this method's mean error, and its root-mean-square error in a change, were: density 1% low and 5% (45 cases); Young's modulus 18% low and 21% (29 cases); index 1% high and 3% (34 cases); dielectric constant κ 3% low and 37% (76 cases); Tauc gap 13% low and 23% (31 cases, and 1 with no value). Over amorphous materials of all sorts, they were 1% high and 2% for 50 bond lengths, and 1% high and 13% for 53 coordination numbers. No formation energy or thermal conductivity was compared.", "properties": {"density": {"bar": "met", "least_change_taken_as_resolved": "12%"}, "Young's modulus": {"bar": "missed, with an error in a change of 21% (23% among films), against a bar of 11% and 64% for predicting no change", "least_change_taken_as_resolved": "26%"}, "refractive index": {"bar": "missed, with an error in a change of 4.1% among films, against a bar of 3.5% and 19% for predicting no change", "least_change_taken_as_resolved": "7%"}, "dielectric constant κ": {"bar": "missed, with an error in a change of 37% (45% among films), against a bar of 15% and 90% for predicting no change", "least_change_taken_as_resolved": "57%"}, "Tauc gap": {"bar": "missed, with an error in a change of 23%, against a bar of 9% and 39% for predicting no change", "least_change_taken_as_resolved": "26%"}, "mean bond length": {"bar": "missed, with an error in a change of 2.7% among films, against a bar of 2% and 22% for predicting no change", "least_change_taken_as_resolved": "4%"}, "mean coordination number": {"bar": "missed, with an error in a change of 13% (15% among films), against a bar of 10% and 69% for predicting no change", "least_change_taken_as_resolved": "17%"}}}, "known_limit": "In the comparison with measurements, five of nine films with much La or Zr had a calculated κ of 1.6 to 1.8 times the measured one, though two of LaLuO₃ had a third too little. So a rise in κ that comes from adding either may not be real.", "atoms_in_the_cell": {"Al": 3, "Nb": 3, "O": 64, "Si": 3, "Zr": 23}, "density_g_per_cm3": 4.882, "youngs_modulus_gpa": 125.565, "mean_coordination": 6.0, "mean_bond_length_angstrom": 2.061, "formation_energy_ev_per_atom": -3.449, "bulk_modulus_gpa": 106.772, "shear_modulus_gpa": 48.146, "failures": [], "structure_from_the_learned_potential": {"cubic_cell_side_angstrom": 10.674, "positions_angstrom": {"Al": [[9.618, 5.729, 3.29], [10.187, 8.816, 7.416], [4.946, 7.529, 2.222]], "Nb": [[0.275, 6.97, 9.607], [10.273, 8.496, 4.165], [4.345, 6.002, 7.225]], "O": [[9.874, 10.386, 3.899], [2.845, 9.715, 6.889], [5.96, 5.308, 8.446], [1.097, 5.92, 0.574], [6.746, 10.533, 10.404], [3.663, 3.84, 9.817], [1.378, 8.255, 4.711], [2.886, 6.69, 6.114], [3.138, 10.363, 4.384], [7.918, 5.493, 3.877], [9.069, 4.941, 1.757], [7.662, 2.875, 9.264], [8.729, 4.332, 7.391], [3.709, 4.308, 7.159], [3.777, 6.921, 8.837], [8.951, 1.752, 7.228], [9.641, 5.233, 9.64], [9.121, 9.834, 8.482], [1.115, 9.525, 2.218], [7.302, 7.929, 9.284], [8.534, 9.854, 1.772], [7.556, 2.686, 1.576], [0.317, 4.631, 3.541], [2.546, 3.787, 1.568], [10.409, 7.276, 2.615], [5.096, 7.998, 4.071], [7.365, 7.109, 6.77], [7.841, 1.497, 4.396], [5.635, 5.967, 2.87], [9.683, 7.123, 8.032], [10.438, 2.728, 9.611], [6.453, 2.896, 6.903], [5.08, 1.761, 9.857], [10.094, 6.578, 4.907], [0.848, 4.46, 6.19], [7.93, 8.295, 3.783], [6.457, 8.194, 1.545], [2.557, 6.264, 3.279], [9.387, 8.853, 5.845], [3.821, 1.705, 6.122], [4.999, 8.0, 6.636], [5.171, 3.821, 1.157], [2.993, 3.842, 4.276], [4.396, 1.501, 2.227], [1.972, 7.982, 10.437], [7.1, 10.239, 6.387], [7.249, 4.971, 0.043], [1.113, 2.197, 7.498], [1.003, 8.35, 8.275], [5.698, 3.409, 3.74], [1.853, 1.262, 1.564], [6.244, 10.343, 2.993], [9.928, 0.215, 10.638], [10.255, 2.407, 1.859], [3.884, 6.361, 1.135], [4.916, 9.854, 8.704], [9.782, 7.892, 0.021], [1.151, 1.554, 4.381], [5.425, 5.439, 5.641], [3.513, 8.583, 2.13], [0.18, 10.558, 6.8], [3.893, 10.523, 0.235], [1.767, 0.219, 9.254], [1.399, 5.477, 8.731]], "Si": [[7.892, 2.935, 7.613], [7.26, 9.162, 2.573], [5.234, 0.133, 10.001]], "Zr": [[1.72, 7.494, 1.808], [3.945, 4.724, 2.76], [2.012, 0.9, 6.091], [5.827, 3.784, 9.824], [0.19, 4.042, 7.939], [10.416, 0.363, 1.892], [8.408, 9.384, 10.379], [7.969, 6.083, 8.585], [8.797, 0.309, 5.695], [1.248, 2.981, 3.039], [4.819, 3.296, 5.717], [3.492, 2.234, 0.567], [6.505, 1.649, 2.961], [10.614, 0.857, 8.697], [2.778, 9.266, 8.942], [3.482, 8.577, 5.3], [2.9, 5.641, 10.215], [3.115, 10.491, 2.417], [1.334, 5.864, 4.977], [6.688, 6.845, 4.84], [9.135, 3.57, 0.26], [6.51, 8.87, 7.606], [7.042, 4.672, 2.147]]}}, "structure_relaxed_by_dft": {"cubic_cell_side_angstrom": 10.665, "positions_angstrom": {"Al": [[9.61, 5.712, 3.268], [10.172, 8.796, 7.43], [4.948, 7.518, 2.242]], "Nb": [[0.269, 6.96, 9.627], [10.225, 8.455, 4.187], [4.328, 6.02, 7.239]], "O": [[9.901, 10.342, 3.894], [2.832, 9.689, 6.872], [5.949, 5.303, 8.417], [1.088, 5.924, 0.623], [6.737, 10.518, 10.403], [3.666, 3.841, 9.779], [1.375, 8.249, 4.644], [2.859, 6.706, 6.126], [3.116, 10.368, 4.365], [7.913, 5.488, 3.838], [9.072, 4.962, 1.721], [7.666, 2.86, 9.279], [8.728, 4.315, 7.404], [3.682, 4.317, 7.143], [3.789, 6.914, 8.86], [8.931, 1.724, 7.233], [9.663, 5.215, 9.64], [9.116, 9.816, 8.491], [1.159, 9.546, 2.121], [7.307, 7.926, 9.281], [8.499, 9.891, 1.793], [7.554, 2.718, 1.558], [0.331, 4.642, 3.508], [2.554, 3.826, 1.522], [10.371, 7.282, 2.617], [5.119, 7.982, 4.085], [7.349, 7.076, 6.779], [7.858, 1.474, 4.345], [5.634, 5.958, 2.89], [9.684, 7.106, 8.047], [10.462, 2.714, 9.604], [6.436, 2.882, 6.934], [5.058, 1.75, 9.827], [10.065, 6.548, 4.909], [0.855, 4.476, 6.198], [7.907, 8.322, 3.806], [6.467, 8.175, 1.557], [2.597, 6.256, 3.296], [9.366, 8.825, 5.867], [3.802, 1.704, 6.111], [4.987, 7.977, 6.638], [5.189, 3.855, 1.126], [2.963, 3.811, 4.245], [4.391, 1.536, 2.164], [1.993, 7.931, 10.437], [7.104, 10.217, 6.354], [7.247, 5.009, 10.648], [1.096, 2.189, 7.475], [0.994, 8.353, 8.302], [5.664, 3.388, 3.741], [1.852, 1.295, 1.585], [6.164, 10.345, 2.965], [9.916, 0.223, 10.643], [10.254, 2.426, 1.829], [3.912, 6.369, 1.153], [4.919, 9.846, 8.672], [9.76, 7.87, 0.056], [1.085, 1.572, 4.392], [5.391, 5.431, 5.628], [3.521, 8.573, 2.183], [0.173, 10.533, 6.797], [3.892, 10.469, 0.218], [1.789, 0.225, 9.247], [1.419, 5.473, 8.759]], "Si": [[7.89, 2.918, 7.627], [7.229, 9.181, 2.588], [5.228, 0.125, 9.978]], "Zr": [[1.725, 7.51, 1.844], [3.969, 4.707, 2.752], [1.998, 0.883, 6.078], [5.808, 3.776, 9.791], [0.203, 4.042, 7.946], [10.423, 0.374, 1.903], [8.406, 9.377, 10.397], [7.954, 6.069, 8.621], [8.801, 0.308, 5.678], [1.271, 2.986, 3.043], [4.811, 3.301, 5.736], [3.45, 2.241, 0.514], [6.494, 1.672, 2.934], [10.614, 0.843, 8.695], [2.79, 9.246, 8.944], [3.475, 8.574, 5.277], [2.88, 5.632, 10.265], [3.152, 10.5, 2.395], [1.34, 5.854, 4.966], [6.691, 6.815, 4.845], [9.16, 3.533, 0.273], [6.515, 8.855, 7.594], [7.048, 4.719, 2.071]]}}, "run_times": ["melt and quench on the learned potential PET-MAD-S 1.6 (with VASP's single points, to correct its pressure), 6 runs (96 to 102 atoms): 6,523 to 7,378 s each on 4 vCPUs (AMD EPYC).", "r²SCAN+rVV10 relaxation in VASP, 6 runs (96 to 102 atoms): 404 to 1,354 s each on 16 vCPUs (AMD EPYC).", "r²SCAN response to a field in VASP, 4 runs (96 to 102 atoms): 1,403 to 3,490 s each on 16 vCPUs (AMD EPYC).", "r²SCAN+rVV10 force constants in VASP, 4 runs (96 to 102 atoms): 505 to 749 s each on 16 vCPUs (AMD EPYC).", "r²SCAN+rVV10 elastic constants in VASP, 6 runs (96 to 102 atoms): 767 to 1,900 s each on 16 vCPUs (AMD EPYC).", "HSE06 levels in VASP, 4 runs (96 to 102 atoms): 165 to 332 s each on 16 vCPUs (AMD EPYC, Intel Xeon).", "r²SCAN optical spectrum in VASP, 4 runs (96 to 102 atoms): 548 to 1,302 s each on 16 vCPUs (AMD EPYC, Intel Xeon)."]}